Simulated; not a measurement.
{"formula": "CaFe12B6", "space_group": "R-3m", "property": "relaxed structure and formation energy", "method": {"name": "r²SCAN", "program": "dft", "known_error": "On magnetic metals in our tests, it missed measured formation enthalpies by 0.08 eV per atom and volumes by 2% on average. Its competing phases and elements may have used any of our builds. Put on one zero, their energies agreed within 0.13 meV per atom in nine of ten, but about one magnetic run in fifty ended in another state."}, "notes": ["A learned potential took the relaxation's first steps, and DFT finished it. No distortion of lower symmetry was looked for, except any that an order of spins or orbitals brings, so the crystal may be unstable against one.", "The hull is built from a list of measured and predicted phases of these elements, in the same method. Most of those were relaxed by a learned potential and then loosely by DFT, which in a few left the potential's cell as it was.", "In our tests the cohesive energies of 22 transition metals missed by 0.4 eV per atom on average, and a compound carries its elements' errors in proportion.", "The states at the Fermi level are averaged over about 0.1 eV.", "A label such as Fe1 counts that element's sites, in the structure's order.", "Our list of phases has no other structure of this formula, so none was compared.", "r²SCAN puts the magnetic metals Cr, Fe and Co too low in energy beside many of their compounds, so one that has been made can seem unstable, most of all where that element is among its competing phases. In our tests, the formation energies of CoSb, Co₂P, Zr₂Co, HfCo₂, FeGe, FeSi and Cr₃Si lay about 0.1 to 0.2 eV per atom above measured ones, but those of Pt's alloys with Cr or Fe (CrPt₃, FePt, FePt₃ and Fe₃Pt) lay about as far below.", "r²SCAN can give a metal moments that are too large, or that the real one lacks, and can choose the wrong order."], "values": {"formation_energy_eV_per_atom": -0.139, "energy_above_hull_meV_per_atom": 92, "cohesive_energy_eV_per_atom": 5.15, "band_gap_eV": 0.0, "states_at_fermi_level_per_eV_per_atom": 0.51, "unenhanced_sommerfeld_coefficient_mJ_per_K2_per_mol_of_atoms": 1.21, "density_g_per_cm3": 6.43, "volume_Å3_per_atom": 10.54, "magnetic_order": "ferromagnetic", "kind_of_order_is_decided_in_this_method": true, "net_moment_μB_per_formula_unit": 26.53, "dimensions_of_bonding": 3, "is_polar": false, "nearest_neighbours_Å": {"Fe–B": 2.06, "Ca–B": 3.05}, "neighbours": {"Ca": "6 B at 3.05 Å and 18 Fe (6 at 3.06 and 12 at 3.29 Å)", "Fe1": "4 B (2 at 2.06 and 2 at 2.07 Å), 7 Fe at 2.44 to 2.65 Å and 2 Ca at 3.29 Å", "Fe2": "4 B (1 at 2.15, 2 at 2.24 and 1 at 2.72 Å), 9 Fe at 2.50 to 2.65 Å and 1 Ca at 3.06 Å", "B": "8 Fe (7 at 2.06 to 2.24 and 1 at 2.72 Å) and 1 Ca at 3.05 Å"}, "lowest_mixture_of_other_formulas": [{"formula": "Fe2B", "space_group": "I4/mcm", "share_of_atoms": 0.947, "formation_energy_eV_per_atom": -0.243, "structure_is_from": "the Materials Project"}, {"formula": "Ca", "share_of_atoms": 0.053}], "energy_above_that_mixture_meV_per_atom": 92}, "structure": {"cell": {"a": 9.671, "c": 7.417}, "sites": [["Ca", "3a", 0, 0, 0], ["Fe", "18g", 0.3739, 0, 0.5], ["Fe", "18h", 0.0892, 0.9108, 0.3599], ["B", "18h", 0.1529, 0.8471, 0.611]], "relaxed_in": "r²SCAN", "before_relaxation": {"source": "a guess, made by putting other elements into another crystal's structure, and relaxing or resizing it with learned potentials", "space_group": "R-3m", "cell": {"a": 9.609, "c": 7.431}, "sites": [["Ca", "3a", 0, 0, 0], ["Fe", "18g", 0.3743, 0, 0.5], ["Fe", "18h", 0.089, 0.911, 0.3612], ["B", "18h", 0.1545, 0.8455, 0.6102]]}}, "notes_on_the_results": {"notes": ["The formation energy is relative to fcc Ca, ferromagnetic bcc Fe and α-rhombohedral B.", "The relaxed crystal is itself among the listed phases, one built by analogy with a form of CaNi₁₂B₆."]}, "run_times": {"relaxation_and_ground_state": ["The learned potential PET-OMat, first guess at the structure, which DFT may not use (19 atoms): 12 s on 4 vCPUs (AMD EPYC).", "r²SCAN single point, 3 runs: from 19 s (19 atoms, 54 k-points, spin-polarised) to 20 s (38 atoms, 3×3×3 k-mesh, spin-polarised) on 4 vCPUs, summing to 59 s.", "r²SCAN single point, 18 runs (spin-polarised): from 9 s to 2.5 min (both of those: 19 atoms, 208 k-points, light settings) on 16 vCPUs, summing to 8.1 min.", "r²SCAN relaxation, 5 runs (spin-polarised): from 16 s (19 atoms, 6×6×6 k-mesh, 7 steps) to 52 s (19 atoms, 6×6×6 k-mesh, 10 steps) on 16 vCPUs (AMD EPYC), summing to 2.9 min.", "r²SCAN single point with band energies (19 atoms, 400 k-points, bands at 164 k-points, spin-polarised): 48 s on 16 vCPUs (Intel Xeon).", "Together these used 3.2 vCPU-hours."]}}